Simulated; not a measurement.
{"formula": "MgCoO3", "space_group": "P-1", "property": "infrared spectrum", "method": {"name": "r²SCAN+U (U = 2.3 eV on Co), from the harmonic vibrations at Γ and the Born charges, with those charges from Berry phases, and with the electronic permittivity in HSE06", "program": "dft", "known_error": "In our tests of r²SCAN on 200 measured infrared and Raman lines of 41 crystals, half of the frequencies were within 1.6% and nine in ten within 7%, soft ones worst, but no intensity was compared with a measurement; none of those tests was on a magnet."}, "notes": ["In our tests HSE06's electronic permittivity was 5% below the measured one in MnO, and 7 to 25% below PBEsol+U's in four oxides.", "By symmetry, the optical modes are 15Ag, seen in Raman spectra alone; and 12Au, seen in infrared spectra alone.", "Only a few kinds of bond are examined in naming a mode's motion, so it may also stretch others.", "The lines are at their harmonic, transverse frequencies. Stability away from Γ wasn't calculated. Intensities are areas, averaged over directions and for a mole of the formula as it's written. A relative one has the largest as 100, and is null where symmetry forbids the line. Only the main shares of the kinetic energy are given.", "The remaining notes are on the crystal's structure and ground state.", "In our tests on oxides, the gap in r²SCAN with a U missed measured ones by 0.5 eV on average, and was about as often too wide as too narrow.", "r²SCAN+U can choose the wrong magnetic order, or give one to a crystal that really has none.", "With a U, an order of the d orbitals can distort a crystal far more than it really does."], "caution": "Some of these results are doubtful; see the notes after them.", "structure": {"cell": {"a": 4.863, "b": 4.878, "c": 5.303, "alpha": 116.74, "beta": 90.5, "gamma": 119.2}, "sites": [["Mg", "2i", 0.1429, 0.2796, 0.4202], ["Co", "2i", 0.3346, 0.6831, 0.0197], ["O", "2i", 0.0643, 0.7782, 0.2311], ["O", "2i", 0.2821, 0.824, 0.7667], ["O", "2i", 0.4546, 0.513, 0.2303]], "relaxed_in": "r²SCAN+U (U = 2.3 eV on Co)", "starting_structure": "a calculated one from the Materials Project"}, "values": {"infrared_active_lines": 12, "strongest_line_cm-1": 527, "its_intensity_km_per_mol": 1003, "total_intensity_km_per_mol": 3493, "highest_polar_longitudinal_frequency_cm-1": 733, "lines": [{"frequency_cm-1": 271, "symmetry": "Ag", "relative_intensity": null, "raman_active": true, "kinetic_energy": "Mg 48%, Co 27%, O 25%"}, {"frequency_cm-1": 283, "symmetry": "Ag", "relative_intensity": null, "raman_active": true, "kinetic_energy": "O 61%, Mg 37%"}, {"frequency_cm-1": 296, "symmetry": "Au", "relative_intensity": 6, "raman_active": false, "kinetic_energy": "Mg 68%, Co 25%"}, {"frequency_cm-1": 307, "symmetry": "Au", "relative_intensity": 35, "raman_active": false, "kinetic_energy": "Mg 56%, O 43%"}, {"frequency_cm-1": 311, "symmetry": "Au", "relative_intensity": 9, "raman_active": false, "kinetic_energy": "Mg 74%, Co 19%"}, {"frequency_cm-1": 314, "symmetry": "Ag", "relative_intensity": null, "raman_active": true, "kinetic_energy": "O 79%, Mg 15%"}, {"frequency_cm-1": 335, "symmetry": "Ag", "relative_intensity": null, "raman_active": true, "kinetic_energy": "Co 61%, Mg 23%, O 17%"}, {"frequency_cm-1": 345, "symmetry": "Ag", "relative_intensity": null, "raman_active": true, "kinetic_energy": "Mg 52%, Co 38%"}, {"frequency_cm-1": 367, "symmetry": "Ag", "relative_intensity": null, "raman_active": true, "kinetic_energy": "Mg 52%, Co 26%, O 22%"}, {"frequency_cm-1": 398, "symmetry": "Au", "relative_intensity": 8, "raman_active": false, "kinetic_energy": "O 88%"}, {"frequency_cm-1": 407, "symmetry": "Au", "relative_intensity": 11, "raman_active": false, "kinetic_energy": "O 78%"}, {"frequency_cm-1": 415, "symmetry": "Ag", "relative_intensity": null, "raman_active": true, "kinetic_energy": "Co 38%, O 36%, Mg 25%"}, {"frequency_cm-1": 417, "symmetry": "Au", "relative_intensity": 10, "raman_active": false, "kinetic_energy": "O 78%"}, {"frequency_cm-1": 428, "symmetry": "Ag", "relative_intensity": null, "raman_active": true, "kinetic_energy": "Co 54%, O 23%, Mg 23%"}, {"frequency_cm-1": 436, "symmetry": "Ag", "relative_intensity": null, "raman_active": true, "kinetic_energy": "O 62%, Co 24%"}, {"frequency_cm-1": 526, "symmetry": "Ag", "relative_intensity": null, "raman_active": true, "kinetic_energy": "O 96%", "motion": "stretches Co–O"}, {"frequency_cm-1": 527, "symmetry": "Au", "relative_intensity": 100, "raman_active": false, "kinetic_energy": "O 71%, Co 22%", "motion": "stretches Co–O"}, {"frequency_cm-1": 536, "symmetry": "Ag", "relative_intensity": null, "raman_active": true, "kinetic_energy": "O 92%", "motion": "stretches Co–O"}, {"frequency_cm-1": 554, "symmetry": "Au", "relative_intensity": 94, "raman_active": false, "kinetic_energy": "O 73%, Co 25%", "motion": "stretches Co–O"}, {"frequency_cm-1": 568, "symmetry": "Ag", "relative_intensity": null, "raman_active": true, "kinetic_energy": "O 93%", "motion": "stretches Co–O"}, {"frequency_cm-1": 582, "symmetry": "Au", "relative_intensity": 16, "raman_active": false, "kinetic_energy": "O 87%", "motion": "stretches Co–O"}, {"frequency_cm-1": 596, "symmetry": "Au", "relative_intensity": 9, "raman_active": false, "kinetic_energy": "O 95%", "motion": "stretches Co–O"}, {"frequency_cm-1": 634, "symmetry": "Au", "relative_intensity": 25, "raman_active": false, "kinetic_energy": "O 80%, Co 19%", "motion": "stretches Co–O"}, {"frequency_cm-1": 637, "symmetry": "Ag", "relative_intensity": null, "raman_active": true, "kinetic_energy": "O 93%", "motion": "stretches Co–O"}, {"frequency_cm-1": 638, "symmetry": "Au", "relative_intensity": 25, "raman_active": false, "kinetic_energy": "O 82%, Co 16%", "motion": "stretches Co–O"}, {"frequency_cm-1": 655, "symmetry": "Ag", "relative_intensity": null, "raman_active": true, "kinetic_energy": "O 93%", "motion": "stretches Co–O"}, {"frequency_cm-1": 687, "symmetry": "Ag", "relative_intensity": null, "raman_active": true, "kinetic_energy": "O 99%", "motion": "stretches Co–O"}]}, "ground_state": {"method": "r²SCAN+U", "program": "dft", "energy_above_hull_meV_per_atom": 97, "magnetic_order": "antiferromagnetic"}, "notes_on_the_results": {"notes": ["The second strongest line, at 554 cm⁻¹, is 94% as strong as the strongest, so a small error could make them change places.", "The Born charges, as means over directions and each element's atoms, are 2.43 for Mg, 3.14 for Co and −1.86 for O. A line's dipole needn't follow from the mean Born charges, since their principal values run from 2.04 to 3.02 for Mg, from 1.44 to 4.07 for Co and from −2.87 to −0.89 for O.", "The remaining notes are on the crystal's structure and ground state.", "The crystal's relaxation began in space group R-3 with 10 atoms in the primitive cell, and didn't keep that symmetry.", "Learned potentials relaxed some other structures of this formula and put them higher, and DFT didn't calculate them, so one may still be lower."]}, "run_times": {"this_property": ["r²SCAN+U finite-difference Γ-point phonons with their ground state (10 atoms, 180 k-points, spin-polarised): 5.9 min on 16 vCPUs (AMD EPYC).", "r²SCAN+U single point with Berry-phase polarisation, 31 runs (10 atoms, 6×6×6 k-mesh, spin-polarised): 9 to 46 s each on 16 vCPUs, summing to 12 min.", "HSE06 single point (10 atoms, 48 k-points, spin-polarised): 5.4 min on 16 vCPUs (Intel Xeon).", "HSE06 DFPT permittivity and Born charges with their ground state (10 atoms, 48 k-points, further k-points of its own for the field's response, spin-polarised): 6.7 min on 16 vCPUs (Intel Xeon).", "Together these used 8.0 vCPU-hours."]}}